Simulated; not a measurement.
{"formula": "Mg3HgO4", "space_group": "Cmmm", "property": "point defect", "of": {"defect": "Al on Mg's site", "site": ["Mg", "2a", 0, 0, 0]}, "method": {"name": "r²SCAN supercell at one k-point, searched from several starting structures in PBEsol, corrected for its size, and set against HSE06's band edges", "program": "VASP 6.6.1, with our DFT code for the band edges and the permittivity, and pydefect 0.10.1 for the correction", "known_error": "Twenty donors' levels were 0.15 eV from measured ones on average, but the seven deeper than 0.1 eV were 0.4 off and the worst 1.4; formation energies were 0.5 eV off for Schottky and Frenkel pairs, nearly all in halides, and a like calculation of neutral oxygen vacancies was 0.8 eV off."}, "notes": ["Charges from +1 to −1 were calculated, in a supercell of 96 atoms whose images lie 10.8 Å apart. There, at one mean-value k-point, away from Γ, VASP relaxed eleven defect structures with PBEsol, and then, with r²SCAN, the best at each charge that the defect held. A relaxation stops, often at its first step in the second functional, once it is predicted to gain under 4 meV more in the first or 8 meV in the second, and that gain is counted. One that runs out of steps may have up to 50 meV left. The size correction (after Kumagai and Oba) uses a static permittivity of 18 to 22 by axis. Of two sites it is on the one that is lowest at a charge of +1, by 0.99 eV in PBEsol. Its other charges were started only there, and on another site its levels may differ.", "Only the nearest neighbours are listed, so longer bonds may be left out.", "The remaining notes are on the crystal's structure and ground state.", "The gap in r²SCAN is typically 20 to 30% too narrow, by our tests."], "caution": "Some of these results are doubtful; see the notes after them.", "structure": {"cell": {"a": 6.297, "b": 8.805, "c": 3.1}, "sites": [["Mg", "2a", 0, 0, 0], ["Mg", "4f", 0.25, 0.25, 0.5], ["Hg", "2b", 0.5, 0, 0], ["O", "4h", 0.2184, 0, 0.5], ["O", "4i", 0, 0.2371, 0]], "relaxed_in": "r²SCAN", "starting_structure": "a guess, made by putting other elements into a known structure and scaling its cell"}, "values": {"host_band_gap_eV": 2.15, "stable_charges": [1, 0], "transition_levels": [{"charges": "+1/0", "above_valence_band_eV": 2.14, "below_conduction_band_eV": 0.01, "kind": "shallow donor"}], "formation_energy_with_fermi_level_at_valence_band_top_eV": {"+1": -1.04, "0": 1.1}, "formation_energy_with_fermi_level_in_mid_gap_eV": 0.03, "growth_for_these_energies": {"chemical_potentials_from_elements_at_0_K_eV": {"Al": -7.2, "Mg": -5.13}, "in_equilibrium_with": ["the phases into which the crystal would decompose, in its place", "elemental Hg", "solid MgO from the Materials Project", "solid MgHgO₂ (structure by analogy)", "solid MgAl₂O₄ from the Materials Project"]}}, "ground_state": {"method": "r²SCAN", "program": "our DFT code", "energy_above_hull_meV_per_atom": 171, "magnetic_order": "none"}, "notes_on_the_results": {"notes": ["Aligned by the mean electrostatic potential, HSE06's valence-band top lies 0.74 eV below r²SCAN's, and its conduction-band bottom 0.17 eV above r²SCAN's, whose gap is 1.23 eV with the supercell's settings. These values leave out spin–orbit coupling, which narrows the ground state's gap by 0.05 eV. Unless it is said below, a deep level stays put while those edges move, so its depth changes by that edge's shift.", "The level (+1/0) is shallow: no deeper state of its electron was found by a search that began in PBEsol, and a hydrogen-like model with a calculated band mass of 0.27 free-electron masses binds it by under 0.01 eV.", "At a charge of +1, it has 6 O at 1.92 to 1.97 Å, where Mg had 6 O at 2.08 Å.", "By these energies the crystal can't form from O₂ at 1000 K and 1 bar (−1.10 eV for O), so, of the growths that its competing phases allow, the one that needs the least of that gas is taken, whether or not it is the best. These energies put the crystal 171 meV per atom above its competing phases of other formulas, so it is taken as level with them, which narrows the chemical potentials' range or fixes them.", "At a charge of −1 the extra electrons spread widely from each of the search's usual starting structures that settled in PBEsol, whose conduction band lies too low. So four distorted starting structures were relaxed again at a k-point where that band lies 0.81 eV higher. None gave a settled structure with those electrons localised in the gap. A DX centre isn't ruled out.", "With the Fermi level less than 1.04 eV above the valence-band top its energy is below zero, so it would form until it had pushed the Fermi level back. No growth is in equilibrium with so unstable a crystal. Its own atoms' chemical potentials are on average 0.17 eV higher than those that are used, and one element's may be many times that, which would shift the formation energies, but not the levels."]}, "run_times": {"this_property": ["Our DFT code, r²SCAN single point (8 atoms, 120 k-points): 4 s on 4 vCPUs (AMD EPYC).", "Our DFT code, HSE06 single point with band energies (8 atoms, 225 k-points, bands at 4 k-points): 50 s on 16 vCPUs (AMD EPYC).", "Our DFT code, r²SCAN single point with band energies (8 atoms, 250 k-points, bands at 4 k-points): 4 s on 4 vCPUs (AMD EPYC).", "Our DFT code, r²SCAN DFPT Γ-point phonons, permittivity and Born charges with their ground state (8 atoms, 180 k-points, further k-points of its own for the field's response): 21 s on 16 vCPUs (AMD EPYC).", "pydefect, finite-size charge corrections, 11 runs: 2 to 3 s each on 4 vCPUs (AMD EPYC), summing to 25 s.", "Its runs, timed or not, include those on the perfect crystal, and any on an element, but not those behind its hull of competing phases."]}}